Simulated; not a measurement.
{"material": "GaN with Gd on 33.3% of the cation sites, as a (0001) film at 0% biaxial strain", "wanted": "its permittivity, stiffness and piezoelectric constants", "series": ["GaN with 16 X on cation sites, in a cell of 48 formula units, as a film at 0% strain: the element X changes", "GaN with n Gd on cation sites, in a cell of 48 formula units, as a film at 0% strain: the number n changes", "GaN with 16 Gd on cation sites, in a cell of 48 formula units, as a film: the strain changes"], "method": "Plane-wave PAW DFT in our DFT code, at 0 K, in a neutral periodic cell of 48 formula units, Ga32Gd16N48, with a smooth cutoff centred at 570 eV (510 in HSE06). Structures were searched with the learned potential PET-MAD, and relaxed on the forces of r²SCAN+rVV10. The cations are in one fixed quasi-random arrangement. The film is a bulk cell with no surfaces, whose plane is held at this strain from the same composition's stress-free wurtzite phase (positive is tensile). Its height is free. The 4f shell of Gd is held in the core. Values in r²SCAN, PBEsol and LDA are each relaxed again in that functional, on its own lattice. Gaps are between the last filled and the first empty level on four k-points that include Γ, after a search for lower electronic states, and HSE06's are on the r²SCAN+rVV10 structures. Optical permittivities and Born charges are by perturbation theory, on k-points that our DFT code refines. The ions' harmonic response, the stiffness and the Berry phases are by finite differences on a shifted 2×2×2 k-mesh.", "definitions": "Permittivities are relative and at fixed strain, stiffnesses are at fixed field, and piezoelectric constants are the proper ones. All are those of one domain, with no part from moving walls, hopping defects or a change of phase. Axis 3 is c, from a cation to the anion that it bonds along c, and the tensors are averaged about it. d33f = e33/C33 and e31f = e31 − e33·C13/C33 are a clamped film's, kt² = e33²/(e33² + ε₀·ε33·C33), and the sound speed is the longitudinal one at open circuit. Stiffnesses are the slopes of the stress in the strained state, and C13 is that of σ3. The effective polar frequency is that at which one vibration with all the Born charges' strength would give the ions' part of the permittivity. The shifts are means along axis 3, for a field or a strain along it, and linearity is tested only there. Coordinations are Hoppe's effective ones.", "known_errors": ["Mean errors of r²SCAN+rVV10 against measurements at room temperature, with marks that were set beforehand: undoped wurtzites' stiffness, 5% on 15 values (mark 10%); undoped wurtzites' piezoelectric constants, 17% on 6 values (mark 20%); undoped wurtzites' static permittivity, 8% on 5 values (mark 15%); d33 in wurtzite alloys other than AlScN, 57% on 4 values (mark 30%), which misses; their gain in d33, 37% on 6 changes with doping (mark 50%); wurtzites' optical permittivity, 12% on 11 values (mark 10%) and 37% on 5 changes with doping (mark 50%), which misses.", "For GaN alone, the sizes were off by these amounts: static permittivity +0 to +1% (2 values); stiffness −2 to +5% (5 values); optical permittivity +1% (1 value).", "Most alloys' measured values are films' or resonators', and laboratories differ by up to about half, so that error may not all be the method's. Strained films, GaN's piezoelectric constants and hosts other than AlN, GaN and ZnO weren't checked against measurements.", "Against denser k-meshes, in three alloys, the semilocal permittivities, stiffnesses and e33 moved by 0.2% at most, and the shears' e by under 2%.", "In 8 polar cells VASP, along our DFT code's patterns of shifts, differed on average by 12.6% in the ions' part of ε33, 1.2% in e33 and 0.3% in C33.", "In 12 nitride alloys, the standard deviation between two or three quasi-random arrangements was 0 to 8% in e33, 1 to 12% in d33f and 0 to 5% in ε33."], "phases": {"wurtzite": {"static_permittivity_33": {"r²SCAN+rVV10": 15.0, "r²SCAN": 15.15, "PBEsol": 15.79, "LDA": 15.3}, "static_permittivity_11": {"r²SCAN+rVV10": 11.98, "r²SCAN": 12.04, "PBEsol": 12.54, "LDA": 12.24}, "optical_permittivity_33": {"r²SCAN+rVV10": 6.29, "r²SCAN": 6.26, "PBEsol": 6.9, "LDA": 6.77}, "optical_permittivity_11": {"r²SCAN+rVV10": 6.27, "r²SCAN": 6.23, "PBEsol": 6.84, "LDA": 6.75}, "e33_C_per_m2": {"r²SCAN+rVV10": 1.59, "r²SCAN": 1.52, "PBEsol": 1.62, "LDA": 1.69}, "e31_C_per_m2": {"r²SCAN+rVV10": -0.68, "r²SCAN": -0.64, "PBEsol": -0.65, "LDA": -0.7}, "e15_C_per_m2": {"r²SCAN+rVV10": -0.39, "r²SCAN": -0.35, "PBEsol": -0.35, "LDA": -0.38}, "d33f_pm_per_V": {"r²SCAN+rVV10": 7.08, "r²SCAN": 6.83, "PBEsol": 7.72, "LDA": 7.56}, "e31f_C_per_m2": {"r²SCAN+rVV10": -1.51, "r²SCAN": -1.41, "PBEsol": -1.51, "LDA": -1.61}, "thickness_coupling_kt2_percent": {"r²SCAN+rVV10": 7.8, "r²SCAN": 7.2, "PBEsol": 8.2, "LDA": 8.6}, "C33_GPa": {"r²SCAN+rVV10": 224, "r²SCAN": 222, "PBEsol": 210, "LDA": 224}, "C11_GPa": {"r²SCAN+rVV10": 224, "r²SCAN": 224, "PBEsol": 217, "LDA": 229}, "C12_GPa": {"r²SCAN+rVV10": 123, "r²SCAN": 119, "PBEsol": 118, "LDA": 126}, "C13_GPa": {"r²SCAN+rVV10": 117, "r²SCAN": 113, "PBEsol": 112, "LDA": 121}, "C44_GPa": {"r²SCAN+rVV10": 56, "r²SCAN": 57, "PBEsol": 55, "LDA": 57}, "sound_speed_along_c_km_per_s": {"r²SCAN+rVV10": 5.9, "r²SCAN": 5.88, "PBEsol": 5.73, "LDA": 5.84}, "gap_eV": {"r²SCAN+rVV10": 2.09, "r²SCAN": 2.1, "PBEsol": 1.67, "LDA": 1.82, "HSE06": 2.9}, "lattice_constants_A": {"r²SCAN+rVV10": [3.404, 5.354], "r²SCAN": [3.413, 5.37], "PBEsol": [3.405, 5.346], "LDA": [3.373, 5.298]}, "what_explains_them_in_r²SCAN+rVV10": {"c_over_a": 1.573, "mean_u": 0.3872, "least_and_most_buckling_of_a_column_A": [0.32, 0.77], "volume_per_cation_site_A3": 26.87, "density_g_per_cm3": 6.978, "by_element": {"Ga": {"coordination": 3.9, "bond_A": 1.975, "bader_charge_e": 1.61, "born_charge_11_33_e": [2.73, 2.8], "shift_against_N_pm_per_MV_per_cm": 0.32, "shift_against_N_pm_per_percent_of_strain": 0.74}, "Gd": {"coordination": 4.0, "bond_A": 2.262, "bader_charge_e": 1.88, "born_charge_11_33_e": [3.21, 3.46], "shift_against_N_pm_per_MV_per_cm": 0.58, "shift_against_N_pm_per_percent_of_strain": 2.43}, "N": {"coordination": 3.5, "bond_A": 2.022, "bader_charge_e": -1.7, "born_charge_11_33_e": [-2.89, -3.02]}}, "mean_stress_in_the_plane_GPa": 0.0, "effective_polar_frequency_11_33_per_cm": [471, 398], "ions'_part_of_the_permittivity_33": {"linear": 8.71, "between fields of ±1 MV/cm": 8.72}, "with_the_ions_clamped": {"e33_C_per_m2": -0.87, "C33_GPa": 335}, "ions'_part_of_e33_C_per_m2": {"linear": 2.46, "between strains of ±0.5%": 2.46}}}}, "changes": {"from": "GaN with Gd on 33.3% of the cation sites, stress-free", "the wurtzite phase's static permittivity along c": {"r²SCAN+rVV10": 0.0, "r²SCAN": 0.0, "PBEsol": 0.0, "LDA": 0.0, "methods_agree_on_the_sign": "too close to tell"}, "the wurtzite phase's e33, in C/m²": {"r²SCAN+rVV10": 0.0, "r²SCAN": 0.01, "PBEsol": 0.0, "LDA": 0.0, "methods_agree_on_the_sign": "too close to tell"}, "the wurtzite phase's d33 with its plane clamped, in pm/V": {"r²SCAN+rVV10": 0.0, "r²SCAN": 0.0, "PBEsol": 0.02, "LDA": 0.01, "methods_agree_on_the_sign": "too close to tell"}, "the wurtzite phase's thickness coupling kt², in %": {"r²SCAN+rVV10": 0.0, "r²SCAN": 0.0, "PBEsol": 0.0, "LDA": 0.0, "methods_agree_on_the_sign": "too close to tell"}, "the wurtzite phase's C33, in GPa": {"r²SCAN+rVV10": 0, "r²SCAN": 0, "PBEsol": 0, "LDA": 0, "methods_agree_on_the_sign": "too close to tell"}}, "r²SCAN+rVV10_structure_of_the_wurtzite_phase": {"cell_A": [[10.213, 0.0, 0.0], [0.0, 11.793, 0.0], [0.0, 0.0, 10.709]], "fractional_positions": {"Ga": "0.9989 0.0166 0.9956; 0.1683 0.2407 0.9990; 0.9975 0.1565 0.2476; 0.9921 0.0123 0.5033; 0.1449 0.2574 0.5016; 0.9916 0.1721 0.7500; 0.1615 0.4125 0.7519; 0.9906 0.6728 0.2646; 0.1540 0.9289 0.2623; 0.9864 0.4945 0.5152; 0.9911 0.6710 0.7434; 0.1562 0.9212 0.7509; 0.3330 0.1692 0.2657; 0.5103 0.4042 0.2619; 0.5173 0.2482 0.4957; 0.3366 0.4945 0.0120; 0.5010 0.7445 0.9948; 0.5205 0.9212 0.2608; 0.5186 0.7496 0.5066; 0.5093 0.9084 0.7421; 0.8306 0.2448 0.9922; 0.6755 0.1575 0.2634; 0.6810 0.9950 0.5031; 0.8327 0.2480 0.5065; 0.6767 0.1613 0.7407; 0.8294 0.4118 0.7467; 0.6522 0.4979 0.9956; 0.8434 0.9216 0.2613; 0.6824 0.5020 0.5083; 0.8292 0.7509 0.5102; 0.6746 0.6689 0.7448; 0.8426 0.9252 0.7425", "Gd": "0.1548 0.4054 0.2348; 0.9897 0.4919 0.9729; 0.1412 0.7607 0.0135; 0.1537 0.7571 0.4905; 0.3351 0.9939 0.0133; 0.5063 0.2576 0.0133; 0.3454 0.0024 0.4791; 0.3248 0.1616 0.7344; 0.5113 0.4150 0.7396; 0.3456 0.6745 0.2358; 0.3324 0.4898 0.4845; 0.3345 0.6721 0.7590; 0.6712 0.0008 0.9968; 0.8289 0.4082 0.2523; 0.8184 0.7587 0.9872; 0.6762 0.6691 0.2527", "N": "0.9987 0.0014 0.1857; 0.1665 0.2181 0.1834; 0.9903 0.1699 0.4355; 0.1318 0.4128 0.4430; 0.0002 0.0116 0.6867; 0.1373 0.2599 0.6844; 0.9995 0.1771 0.9362; 0.1861 0.4025 0.9488; 0.9886 0.5265 0.1811; 0.1510 0.7638 0.2332; 0.9710 0.6514 0.4481; 0.1437 0.9411 0.4390; 0.9962 0.4994 0.7069; 0.1462 0.7602 0.7066; 0.9865 0.6685 0.9205; 0.1488 0.9364 0.9326; 0.3419 0.0006 0.2355; 0.5067 0.2388 0.2253; 0.3279 0.1990 0.4510; 0.5337 0.4089 0.4472; 0.3335 0.9723 0.6940; 0.5205 0.2325 0.6768; 0.3281 0.1694 0.9435; 0.4903 0.4322 0.9443; 0.3509 0.4800 0.2068; 0.5180 0.7788 0.1723; 0.3550 0.6794 0.4520; 0.5366 0.9035 0.4400; 0.3138 0.4911 0.6928; 0.5244 0.7523 0.6856; 0.3308 0.6606 0.9834; 0.5031 0.8937 0.9214; 0.6786 0.0014 0.2108; 0.8345 0.2265 0.1784; 0.6768 0.1596 0.4462; 0.8325 0.4102 0.4637; 0.6741 0.9978 0.6894; 0.8328 0.2491 0.6893; 0.6779 0.1731 0.9210; 0.7987 0.4022 0.9323; 0.6484 0.4887 0.1784; 0.8538 0.7684 0.1968; 0.6746 0.6634 0.4601; 0.8420 0.9159 0.4481; 0.6928 0.5132 0.6873; 0.8338 0.7587 0.6957; 0.6439 0.6520 0.9291; 0.8553 0.9357 0.9222"}}, "run_times": ["one phase's search with PET-MAD, and its r²SCAN+rVV10 relaxations in our DFT code, 2 runs (96 atoms): 214 to 396 s each on 4 vCPUs (AMD EPYC).", "one phase's r²SCAN+rVV10 relaxations in our DFT code as a clamped film, with starts and steps from PET-MAD (96 atoms): 172 s on 8 vCPUs (Intel Xeon).", "r²SCAN+rVV10 relaxations and responses to fields and strains, for 1 phase, in our DFT code (96 atoms): 5,465 s on 16 vCPUs (AMD EPYC).", "the phases relaxed again in r²SCAN, in our DFT code, with steps from PET-MAD (96 atoms): 110 s on 8 vCPUs (Intel Xeon).", "r²SCAN relaxations and responses to fields and strains, for 1 phase, in our DFT code (96 atoms): 4,711 s on 16 vCPUs (Intel Xeon).", "the phases relaxed again in PBEsol, in our DFT code, with steps from PET-MAD (96 atoms): 90 s on 8 vCPUs (Intel Xeon).", "PBEsol relaxations and responses to fields and strains, for 1 phase, in our DFT code (96 atoms): 9,246 s on 16 vCPUs (Intel Xeon).", "the phases relaxed again in LDA, in our DFT code, with steps from PET-MAD (96 atoms): 197 s on 8 vCPUs (Intel Xeon).", "LDA relaxations and responses to fields and strains, for 1 phase, in our DFT code (96 atoms): 6,724 s on 16 vCPUs (Intel Xeon).", "HSE06 single points in our DFT code, with a search for lower electronic states (96 atoms): 682 s on 16 vCPUs (Intel Xeon)."]}